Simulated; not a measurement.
{"formula": "Ba2PbO4", "space_group": "I4/mmm", "property": "Seebeck coefficient against doping and temperature", "of": {"carriers": "holes"}, "method": {"name": "Boltzmann equation at a constant relaxation time, on HSE06's bands with spin–orbit coupling", "program": "The DFT code and BoltzTraP2 26.3.1", "known_error": "In our only tests with gaps over 1 eV in r²SCAN, on three oxides and TiCoSb, whose gaps reach 2.2 eV, it fell short of all 14 measured coefficients, typically by a third. Our tests had bands that were fitted to HSE06's levels at fewer k-points."}, "notes": ["Each mass is that of one parabolic band with as many holes and the same conductivity or Seebeck coefficient.", "The values without an axis are for grains of all orientations side by side.", "While one sign of carrier conducts, the coefficient depends on how the relaxation time changes with energy, and not on its length. The second set of values has scattering in proportion to the density of states, which in doped crystals missed measurements by more, nearly always falling short, and sometimes had the wrong sign.", "Doping only moves the Fermi level in the static crystal's bands, which is crude at 10²¹ per cm³. Phonon drag and polarons are left out, and whether the crystal can be so doped or so heated isn't calculated.", "The remaining notes are on the crystal's structure and ground state.", "The gap in r²SCAN is typically 20 to 30% too narrow, by our tests."], "caution": "Some of these results are doubtful; see the notes after them.", "structure": {"cell": {"a": 4.328, "c": 13.273}, "sites": [["Ba", "4e", 0, 0, 0.3555], ["Pb", "2a", 0, 0, 0], ["O", "4c", 0, 0.5, 0], ["O", "4e", 0, 0, 0.1625]], "relaxed_in": "r²SCAN", "starting_structure": "a measured one from the Crystallography Open Database"}, "values": {"net_doping_per_cm3": [1e+18, 1e+19, 1e+20, 1e+21], "seebeck_coefficient_microvolt_per_K": {"300 K": [753, 555, 358, 170], "600 K": [811, 613, 414, 215], "900 K": [833, 635, 436, 236]}, "seebeck_coefficient_with_scattering_by_density_of_states_microvolt_per_K": {"300 K": [691, 493, 303, 157], "600 K": [818, 620, 423, 235], "900 K": [850, 651, 453, 255]}, "seebeck_coefficient_by_axis_microvolt_per_K": {"a": {"300 K": [765, 567, 370, 180], "600 K": [820, 622, 423, 224], "900 K": [839, 641, 442, 241]}, "c": {"300 K": [709, 510, 313, 118], "600 K": [755, 557, 358, 156], "900 K": [783, 585, 386, 186]}}, "conductivity_over_relaxation_time_1e18_per_ohm_m_s": {"300 K": [0.017, 0.17, 1.7, 16], "600 K": [0.015, 0.15, 1.5, 14], "900 K": [0.014, 0.14, 1.3, 13]}, "conductivity_over_relaxation_time_by_axis_1e18_per_ohm_m_s": {"a": {"300 K": [0.02, 0.2, 2.0, 20], "600 K": [0.019, 0.19, 1.9, 19], "900 K": [0.018, 0.18, 1.8, 18]}, "c": {"300 K": [0.011, 0.11, 1.0, 8.3], "600 K": [0.0062, 0.061, 0.6, 5.2], "900 K": [0.0044, 0.043, 0.43, 3.8]}}, "fermi_level_below_the_valence_band_top_eV": {"300 K": [-0.15, -0.09, -0.03, 0.04], "600 K": [-0.37, -0.25, -0.13, 0.0], "900 K": [-0.6, -0.42, -0.24, -0.05]}, "conductivity_mass_in_electron_masses": {"300 K": [1.7, 1.7, 1.7, 1.8], "600 K": [1.9, 1.9, 1.9, 2.0], "900 K": [2.1, 2.1, 2.1, 2.1]}, "seebeck_mass_in_electron_masses": {"300 K": [7.5, 7.5, 7.5, 7.3], "600 K": [5.9, 5.9, 5.8, 5.5], "900 K": [4.6, 4.6, 4.6, 4.3]}, "highest_power_factor_over_relaxation_time_1e10_W_per_m_K2_s": {"300 K": 46, "600 K": 66, "900 K": 73}, "doping_at_that_power_factor_per_cm3": {"300 K": 1e+21, "600 K": 1e+21, "900 K": 1e+21}, "seebeck_coefficient_at_that_power_factor_microvolt_per_K": {"300 K": 170, "600 K": 215, "900 K": 236}, "gap_of_these_bands_eV": 2.42}, "ground_state": {"method": "r²SCAN", "program": "dft", "energy_above_hull_meV_per_atom": 0, "magnetic_order": "none"}, "notes_on_the_results": {"notes": ["HSE06's levels were calculated at every k-point. A rough fit to them, from r²SCAN's bands, served only to choose the first of those k-points.", "The bands have a gap of 2.42 eV, against a gap of 1.75 eV in r²SCAN with spin–orbit coupling.", "Within 0.3 eV of their top, the valence bands have maxima at the zone-boundary point k = (0.5, 0.5, 0) (2 valleys) and at the zone-boundary point k = (0.5, 0.5, 0) (2 valleys, 0.03 eV lower). Here k is in the reciprocal axes of the conventional cell. Valleys with a barrier of under 15 meV between them count as one. Where two bands cross, the interpolation can make the crossing look like a valley.", "The sums count the calculated bands' states within 1.2 eV of the band edges, with BoltzTraP2's limit on the Fermi function's argument (fd._FD_XMAX) set to 60. For the second set, our script finds the mean squared velocity at each energy in bins of 0.005 meV, on up to eight randomly shifted k-meshes.", "BoltzTraP2 interpolated the bands from 261 k-points that symmetry leaves distinct, and misses further points near the edges by about 1 meV. As a check, the sums were repeated with those further points in the interpolation, with other random shifts. That changes the given tables of Seebeck coefficients and conductivities by 1% or less, with a coefficient's size taken as at least 86 μV/K and at most 500.", "The highest power factor is sought among the dopings of 10¹⁷ to 10²¹ per cm³ that give the coefficient the carriers' own sign, and leave the Fermi level within 0.5 eV of the gap. At 300, 600 and 900 K it is still rising at one of those limits.", "The remaining notes are on the crystal's structure and ground state.", "Learned potentials relaxed some other structures of this formula and put them higher, and DFT didn't calculate them, so one may still be lower."]}, "run_times": {"this_property": ["r²SCAN+SOC single point with band energies, 3 runs (7 atoms, 72 k-points): from 7 s (bands at 38 k-points) to 17 s (bands at 133 k-points) on 16 vCPUs, summing to 35 s.", "r²SCAN+SOC single point with band energies, 3 runs (7 atoms, 72 k-points): from 11 s (bands at 12 k-points) to 14 s (bands at 34 k-points) on 4 vCPUs (Intel Xeon 6975P-C), summing to 38 s.", "Gaussian-process model of a hybrid's correction to the bands, 4 runs: 1 to 2 s each on 4 vCPUs, summing to 6 s.", "HSE06+SOC single point with band energies, 3 runs (7 atoms, 75 k-points, light settings): from 34 s (bands at 19 k-points) to 67 s (bands at 15 k-points) on 16 vCPUs, summing to 2.3 min.", "HSE06+SOC single point with band energies, 4 runs (7 atoms, 75 k-points, light settings): from 96 s (bands at 41 k-points) to 4.8 min (bands at 136 k-points) on 16 vCPUs (Intel Xeon), summing to 15 min.", "BoltzTraP2, band interpolation and Boltzmann transport, 2 runs (7 atoms, 8 bands): 18 s (301 irreducible k-points) and 19 s (261 irreducible k-points) on 4 vCPUs (AMD EPYC).", "BoltzTraP2, band interpolation and search for valleys (7 atoms, 8 bands, 261 irreducible k-points): 4 s on 4 vCPUs (AMD EPYC).", "Together these used 4.8 vCPU-hours."]}}